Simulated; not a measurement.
{"film": "amorphous SiO₂ with one OH group to six Si", "guest": "Ru", "charge": "+1", "method": "Plane-wave PAW DFT in our DFT code, at Γ, in fixed periodic cells with one added atom of the guest. Many starts were proposed by a learned potential, and r²SCAN found every structure here, with a cutoff of 330 eV, coarse grids and a held total spin. Energies are single points at those structures, with a free spin and the program's search for lower electronic states, in r²SCAN, r²SCAN+rVV10 and PBEsol at 570 eV, and in HSE06 and DD-PBE0 at 510 eV. (The cutoffs are smooth, and the program's warnings quote their upper ends, 10% higher.) Another method may prefer another site, spin or path than r²SCAN's. DD-PBE0 is PBE0 with 1/ε∞ of exact exchange, here 0.47. A full shell with a wide gap was tested for a magnetic state only in r²SCAN. There is no spin–orbit coupling, and no thermal or zero-point term. A cell's highest filled and lowest empty Kohn–Sham levels are given where they lie at the guest, shifted for its images, which can put them outside the gap.", "cells": "The film is modelled by 5 periodic cells, with no surface, which were chosen from 12 for a low energy and a wide gap. Each was built from chosen groups, with no dangling bond, by Wooten, Winer and Weaire's bond switching on our own rough springs, at a chosen 2.15 g/cm³, so its chemistry is assumed, and a deposited film has more defects. The learned potential PET-MAD-S 1.6 then relaxed each, with or without a brief anneal, and kept whichever of 60 or more local disturbances lowered it, and r²SCAN+rVV10 relaxed it to zero stress. This record uses 3 of them.", "check_against_measurements": "This film and charge haven't been checked. In the method's main check, which it missed, singly charged ions' barriers in SiO₂ and As₂Se₃ were about a quarter too low. Six looser comparisons were from 56% too low to 31% too high, and four disputed or doubtful measurements were missed by factors of 2 to 9.", "known_errors": "Cells' barriers scatter by a median 21% of their mean. A missed chain leaves a barrier too high, and a missed site too low. Searched twice as hard from another seed, 11 barriers under 2.8 eV moved by a mean of 7% (37% at worst). Higher ones are usually too high: 11 moved by a mean of 12% (39% at worst), mostly downwards. The RPA, at r²SCAN's structures, differed from 113 full shells' barriers by a mean of 4%, and VASP's r²SCAN from 14 barriers by 1%. In cells four times as large, 9 barriers at charge +1 moved by a mean of 1.4%, and 3 other saddles weren't found again. Real films have rarer and deeper traps, and other defects, than a few small cells do.", "film_alone": {"atoms_in_a_cell": {"Si": 36, "O": 75, "H": 6}, "density_g_per_cm3": 2.2, "r²SCAN_permittivity_at_Γ_as_a_median_of_three_cells": {"static": 3.94, "optical": 2.13}, "gap_at_Γ_eV": {"r²SCAN": 6.36, "r²SCAN+rVV10": 6.23, "PBEsol": 5.64, "HSE06": 7.5, "DD-PBE0": 10.59}}, "definitions": "A cell's barrier is the highest top on the lowest chain of hops found that takes the guest from its lowest site to a site at least 10 Å away, and counts from the lowest site. The search, in r²SCAN, pulled the guest from the low sites in many directions, ran elastic bands between some of them, converged the saddles that mattered, and relaxed to both sides of each. The other methods were run only at the first site and r²SCAN's one or two highest tops, so they can miss their own highest. It's that atom's own barrier, with no field and no other defect. The charge is the whole cell's, and the barrier has no correction for its images. The film's strain energy is that of its atoms as they stand, with the guest taken away, over the untouched film. Its lasting change compares the last site with the first, each emptied and relaxed. Two of the film's atoms count as bonded up to 0.33 Å over their covalent radii's sum, unless both are Si, Ge, B or P and they share two or more N, O or C neighbours. A bond is listed as broken or made only if their distance also changes by over 0.5 Å, and a metal's contacts with metals, Si or Ge aren't listed.", "this_charge's_mean_energy_over_the_stablest_at_mid-gap_eV": {"r²SCAN": 0.14, "HSE06": 0.0}, "mean_barrier_eV": {"r²SCAN": 1.42, "r²SCAN+rVV10": 1.43, "PBEsol": 1.59, "HSE06": 1.31, "DD-PBE0": 1.2}, "methods_spread_percent_of_r²SCAN's": 27, "methods_agree_on_the_cells'_order": false, "rates": {"about": "log₁₀ of the rate a second of such a move, from each method's mean barrier, with an assumed prefactor of 10¹³ a second, no field, and the film and the charge unchanged. An error of 0.2 eV is 1.5 powers of ten at 400 °C.", "100 °C": {"r²SCAN": -6.2, "r²SCAN+rVV10": -6.3, "PBEsol": -8.5, "HSE06": -4.7, "DD-PBE0": -3.2, "r²SCAN's_slowest_and_fastest_cells": [-11.1, 1.1]}, "400 °C": {"r²SCAN": 2.4, "r²SCAN+rVV10": 2.3, "PBEsol": 1.1, "HSE06": 3.2, "DD-PBE0": 4.0, "r²SCAN's_slowest_and_fastest_cells": [-0.4, 6.4]}}, "by_cell": {"cell 1": {"search": "7 paths that a learned potential proposed, 300 pulls (3 of them drawing together atoms of the film that had lost a bond) and 19 bands met 165 sites and 34 converged saddles, in 11,192 force calls, of which the last 4,067 gained little or nothing.", "barrier_eV": {"r²SCAN": 1.79, "r²SCAN+rVV10": 1.8, "PBEsol": 2.14, "HSE06": 1.57, "DD-PBE0": 1.2}, "r²SCAN": {"lowest_site": {"film's_bonds_changed": {"broken": {"O–H": 1}}, "neighbours_Å": "H 1.55, O 1.93, O 2.08, O 2.11, O 2.18, O 2.47", "guest's_Bader_charge_e": 1.25, "cell's_moment_μB": 1.0, "guest's_Hirshfeld_moment_μB": 0.82, "highest_filled_level": {"over_the_film's_valence_edge_eV": 1.78, "share_on_the_guest": 0.68}, "lowest_empty_level": {"over_the_film's_valence_edge_eV": 2.86, "share_on_the_guest": 0.69}, "film's_strain_energy_eV": 6.51, "atoms_within_3.6_Å_of_the_guest_xyz": "H -0.15 0.75 -1.35; O -0.53 -1.82 -0.39; O 2.05 -0.04 -0.38; O -2.05 0.43 0.29; O 0.45 1.64 1.37; O -0.11 -0.63 2.39; H -2.08 1.41 0.38; H 2.25 0.47 -1.17; Si 0.49 0.82 2.82; Si -1.83 -2.52 0.25; Si 0.07 3.17 0.86; Si -3.38 -0.28 -0.42; Si 3.27 -1.09 0.12; O -1.47 3.10 0.33; Si -1.53 -1.23 2.95; O -2.01 -2.29 1.86"}, "highest_top": {"distance_from_the_lowest_site_Å": 8.2, "film's_bonds_changed_since_then": {"made": {"O–H": 1}}, "neighbours_Å": "O 2.17, O 2.17, O 2.23, O 2.65", "guest's_Bader_charge_e": 0.75, "cell's_moment_μB": 3.0, "guest's_Hirshfeld_moment_μB": 2.64, "highest_filled_level": {"over_the_film's_valence_edge_eV": 2.05, "share_on_the_guest": 0.86}, "lowest_empty_level": {"over_the_film's_valence_edge_eV": 3.54, "share_on_the_guest": 0.87}, "film's_strain_energy_eV": 0.7, "atoms_within_3.6_Å_of_the_guest_xyz": "O -0.08 0.28 2.15; O 0.03 -0.44 -2.13; O 0.35 -1.94 1.05; O 1.95 1.08 -1.42; Si 0.70 1.05 -2.45; H 1.97 1.80 -0.77; Si 0.29 1.89 2.04; Si -1.27 -1.46 -2.14; Si 0.24 -1.30 2.57; O 1.53 2.29 1.06; O -1.15 -2.60 -0.98; O -2.45 -0.39 -1.81; O -0.33 2.26 -2.13; O -1.05 2.61 1.53; Si -0.15 -3.23 0.13"}, "hops": [{"top_eV": 1.56, "neighbours_at_the_top_Å": "H 1.69, O 2.12, O 2.13, O 2.20, O 2.52", "next_site_eV": 0.99, "neighbours_there_Å": "O 2.14, O 2.14, O 2.15, O 2.19, O 2.58", "guest_moves_Å": 0.1, "film's_largest_move_Å": 2.7}, {"top_eV": 0.99, "neighbours_at_the_top_Å": "O 2.15, O 2.19, O 2.26, O 2.28", "next_site_eV": 0.56, "neighbours_there_Å": "O 2.15, O 2.19, O 2.30, O 2.42", "guest_moves_Å": 0.7, "film's_largest_move_Å": 2.7}, {"top_eV": 1.0, "top_is": "the highest point of a pull or a band, as no saddle converged", "neighbours_at_the_top_Å": "O 2.34, O 2.44, O 2.55, O 2.64", "next_site_eV": 0.7, "neighbours_there_Å": "O 2.27, O 2.28, O 2.32, O 2.66, O 2.68", "guest_moves_Å": 3.0, "film's_largest_move_Å": 1.7}, {"top_eV": 1.26, "neighbours_at_the_top_Å": "O 2.40, O 2.44, O 2.66", "next_site_eV": 0.96, "neighbours_there_Å": "O 2.21, O 2.29, O 2.57, O 2.65", "guest_moves_Å": 5.6, "film's_largest_move_Å": 0.3, "lesser_sites_passed": 3}, {"top_eV": 1.36, "neighbours_at_the_top_Å": "O 2.28, O 2.32, O 2.44, O 2.71", "next_site_eV": 1.05, "neighbours_there_Å": "O 2.20, O 2.22, O 2.31", "guest_moves_Å": 2.7, "film's_largest_move_Å": 1.1, "lesser_sites_passed": 3}, {"top_eV": 1.79, "neighbours_at_the_top_Å": "O 2.17, O 2.17, O 2.23, O 2.65", "next_site_eV": 0.62, "neighbours_there_Å": "O 2.15, O 2.16, O 2.31, O 2.31", "guest_moves_Å": 4.9, "film's_largest_move_Å": 0.4, "lesser_sites_passed": 3}], "film's_bonds_changed_at_the_end": {"made": {"O–H": 1}}, "lasting_change_in_the_film_eV": -0.1}}, "cell 2": {"search": "223 pulls and 16 bands met 143 sites and 13 converged saddles, in 8,597 force calls, of which the last 4,270 gained little or nothing.", "barrier_eV": {"r²SCAN": 1.6, "r²SCAN+rVV10": 1.61, "PBEsol": 1.68, "HSE06": 1.5, "DD-PBE0": 1.44}, "r²SCAN": {"lowest_site": {"film's_bonds_changed": {"broken": {"O–H": 1}}, "neighbours_Å": "H 1.58, O 1.85, O 2.14, O 2.35, O 2.57", "guest's_Bader_charge_e": 1.29, "cell's_moment_μB": 3.0, "guest's_Hirshfeld_moment_μB": 2.49, "highest_filled_level": {"over_the_film's_valence_edge_eV": 0.75, "share_on_the_guest": 0.82}, "lowest_empty_level": {"over_the_film's_valence_edge_eV": 2.53, "share_on_the_guest": 0.7}, "film's_strain_energy_eV": 6.04, "atoms_within_3.6_Å_of_the_guest_xyz": "H 0.96 1.25 -0.15; O 1.21 -1.13 -0.84; O -1.69 1.29 0.25; O -1.66 -1.66 0.02; O -1.70 -0.08 -1.93; H -1.47 -2.47 0.51; Si -2.35 1.27 -1.29; Si -2.11 -1.63 -1.58; Si 2.15 -1.11 -2.17; Si -2.31 2.19 1.53; O -1.27 1.88 2.71; O 1.65 0.04 -3.19"}, "highest_top": {"distance_from_the_lowest_site_Å": 1.1, "film's_bonds_changed_since_then": "none", "neighbours_Å": "H 1.62, O 2.33, O 2.55, O 2.64", "guest's_Bader_charge_e": 1.1, "cell's_moment_μB": 3.0, "guest's_Hirshfeld_moment_μB": 2.77, "highest_filled_level": {"over_the_film's_valence_edge_eV": 1.44, "share_on_the_guest": 0.86}, "lowest_empty_level": {"over_the_film's_valence_edge_eV": 2.68, "share_on_the_guest": 0.8}, "film's_strain_energy_eV": 2.98, "atoms_within_3.6_Å_of_the_guest_xyz": "H 1.49 0.18 -0.61; O 0.99 -0.42 -1.80; O -1.88 -1.07 -0.88; O 0.41 -2.41 0.73; O -1.63 1.97 -0.63; O -0.06 -0.80 2.73; H -2.40 -1.71 -0.37; O -1.24 2.48 1.82; Si 0.15 -2.40 2.35; O -1.73 0.58 -2.87; Si -2.18 -0.92 -2.50"}, "hops": [{"top_eV": 1.25, "neighbours_at_the_top_Å": "H 1.54, O 1.86, O 2.31, O 2.67", "next_site_eV": 0.66, "neighbours_there_Å": "H 1.57, O 1.87, O 2.13, O 2.47", "guest_moves_Å": 2.7, "film's_largest_move_Å": 2.9, "lesser_sites_passed": 3}, {"top_eV": 0.97, "neighbours_at_the_top_Å": "H 1.56, O 1.85, O 2.23, O 2.49", "next_site_eV": 0.07, "neighbours_there_Å": "H 1.58, O 1.85, O 2.14, O 2.33, O 2.61", "guest_moves_Å": 2.7, "film's_largest_move_Å": 2.9, "lesser_sites_passed": 4}, {"top_eV": 1.6, "neighbours_at_the_top_Å": "H 1.62, O 2.33, O 2.55, O 2.64", "next_site_eV": 0.4, "neighbours_there_Å": "O 2.35, O 2.45, O 2.49, O 2.54", "guest_moves_Å": 1.8, "film's_largest_move_Å": 2.7}, {"top_eV": 0.79, "top_is": "the highest point of a pull or a band, as no saddle converged", "neighbours_at_the_top_Å": "O 2.28, O 2.36", "next_site_eV": 0.56, "neighbours_there_Å": "O 2.38, O 2.42, O 2.44", "guest_moves_Å": 4.9, "film's_largest_move_Å": 1.5, "lesser_sites_passed": 3}, {"top_eV": 1.13, "neighbours_at_the_top_Å": "O 2.30, O 2.32, O 2.36, O 2.52, O 2.64", "next_site_eV": 0.53, "neighbours_there_Å": "O 2.44, O 2.44, O 2.46, O 2.51, O 2.51", "guest_moves_Å": 5.2, "film's_largest_move_Å": 1.6, "lesser_sites_passed": 2}, {"top_eV": 0.78, "neighbours_at_the_top_Å": "O 2.42, O 2.44, O 2.52, O 2.64", "next_site_eV": 0.2, "neighbours_there_Å": "O 2.32, O 2.33, O 2.33", "guest_moves_Å": 5.9, "film's_largest_move_Å": 1.6, "lesser_sites_passed": 3}], "film's_bonds_changed_at_the_end": {"made": {"O–H": 1}}, "lasting_change_in_the_film_eV": 0.07}}, "cell 3": {"search": "311 pulls and 6 bands met 117 sites and 35 converged saddles, in 9,538 force calls, of which the last 3,933 gained little or nothing.", "barrier_eV": {"r²SCAN": 0.88, "r²SCAN+rVV10": 0.88, "PBEsol": 0.94, "HSE06": 0.86, "DD-PBE0": 0.96}, "r²SCAN": {"lowest_site": {"film's_bonds_changed": "none", "neighbours_Å": "O 2.34, O 2.35, O 2.39, O 2.40", "guest's_Bader_charge_e": 0.79, "cell's_moment_μB": 3.0, "guest's_Hirshfeld_moment_μB": 2.73, "highest_filled_level": {"over_the_film's_valence_edge_eV": 2.67, "share_on_the_guest": 0.88}, "lowest_empty_level": {"over_the_film's_valence_edge_eV": 4.46, "share_on_the_guest": 0.84}, "film's_strain_energy_eV": 0.33, "atoms_within_3.6_Å_of_the_guest_xyz": "O -0.58 2.11 -0.84; O 1.95 0.37 1.25; O 0.88 -1.82 -1.28; O -1.62 -0.97 1.48; H 0.88 -2.68 -0.83; H 2.00 0.96 2.02; Si 2.38 -1.33 -1.77; Si -1.86 -2.52 0.93; Si 2.92 -0.95 1.12; Si 0.27 3.26 -0.02; O 0.33 2.89 1.55; Si -1.11 -0.75 3.05; O 2.06 0.00 -2.63; O 2.08 -2.27 1.51; O -2.12 -2.65 -0.65; O 3.30 -1.07 -0.45; O -0.43 -3.25 1.25; Si -1.57 2.27 -2.17; O -0.80 0.78 3.40"}, "highest_top": {"distance_from_the_lowest_site_Å": 6.1, "film's_bonds_changed_since_then": "none", "neighbours_Å": "O 2.41, O 2.43, O 2.54", "guest's_Bader_charge_e": 0.8, "cell's_moment_μB": 3.0, "guest's_Hirshfeld_moment_μB": 2.77, "highest_filled_level": {"over_the_film's_valence_edge_eV": 2.21, "share_on_the_guest": 0.89}, "lowest_empty_level": {"over_the_film's_valence_edge_eV": 3.73, "share_on_the_guest": 0.86}, "film's_strain_energy_eV": 0.38, "atoms_within_3.6_Å_of_the_guest_xyz": "O 0.73 -1.39 -1.82; O 0.87 2.23 -0.45; O 0.42 0.39 2.48; O -1.82 -1.26 -1.68; O 2.35 -1.07 1.42; O -1.76 2.38 -0.11; Si -0.60 -1.13 -2.76; Si 2.07 0.30 2.22; Si -0.50 3.06 -0.89; O 2.59 1.50 1.30; O -0.60 0.36 -3.36; O 1.55 -3.11 -0.02; Si 2.18 2.78 0.42"}, "hops": [{"top_eV": 0.51, "neighbours_at_the_top_Å": "O 2.25, O 2.29, O 2.46, O 2.68", "next_site_eV": 0.1, "neighbours_there_Å": "O 2.30, O 2.36, O 2.55, O 2.71", "guest_moves_Å": 0.8, "film's_largest_move_Å": 0.8, "lesser_sites_passed": 1}, {"top_eV": 0.37, "neighbours_at_the_top_Å": "O 2.27, O 2.40, O 2.47", "next_site_eV": 0.23, "neighbours_there_Å": "O 2.23, O 2.25, O 2.55, O 2.62", "guest_moves_Å": 3.7, "film's_largest_move_Å": 1.9, "lesser_sites_passed": 1}, {"top_eV": 0.49, "neighbours_at_the_top_Å": "O 2.35, O 2.49, O 2.56, O 2.62, O 2.63", "next_site_eV": 0.34, "neighbours_there_Å": "O 2.19, O 2.30, O 2.47", "guest_moves_Å": 2.3, "film's_largest_move_Å": 2.1, "lesser_sites_passed": 2}, {"top_eV": 0.62, "neighbours_at_the_top_Å": "O 2.10, O 2.21, O 2.49, O 2.64", "next_site_eV": 0.42, "neighbours_there_Å": "O 2.18, O 2.18, O 2.31", "guest_moves_Å": 2.2, "film's_largest_move_Å": 1.3}, {"top_eV": 0.88, "neighbours_at_the_top_Å": "O 2.41, O 2.43, O 2.54", "next_site_eV": 0.51, "neighbours_there_Å": "O 2.21, O 2.30, O 2.70", "guest_moves_Å": 4.9, "film's_largest_move_Å": 0.7, "lesser_sites_passed": 2}, {"top_eV": 0.84, "neighbours_at_the_top_Å": "O 2.20, O 2.52, O 2.61, O 2.68, Si 2.73", "next_site_eV": 0.64, "neighbours_there_Å": "O 2.39, O 2.42, O 2.47", "guest_moves_Å": 2.8, "film's_largest_move_Å": 0.6, "lesser_sites_passed": 1}], "film's_bonds_changed_at_the_end": "none", "lasting_change_in_the_film_eV": 0.0}}}, "doubts": ["Some of these results are doubtful; see the notes after them."], "notes_on_the_results": {"doubts": ["At the highest top in cell 1, the state in r²SCAN, r²SCAN+rVV10, PBEsol, HSE06 and DD-PBE0 has a moment of about 3 μB, but the structure was found with 1.", "In cell 1 the single points put the barrier far from the search's own, so an electronic state probably differs."]}, "run_times": ["further relaxations at one charge, in r²SCAN at the searches' cutoff, in our DFT code, 3 runs (118 atoms): 196 to 300 s each on one H200.", "a stretch of the search for hops, in r²SCAN at the searches' cutoff, in our DFT code, 4 runs (118 atoms): 1,565 to 3,997 s each on one H200.", "searches for saddles and their ends with a learned potential, and not DFT, 2 runs (118 atoms): 443 to 628 s each on one shared H100.", "saddles from proposed paths, in r²SCAN at the searches' cutoff, in our DFT code (118 atoms): 396 s on one H200.", "bands that could complete a lower chain, in r²SCAN at the searches' cutoff, in our DFT code, 2 runs (118 atoms): 67 to 103 s each on one H100.", "single points in r²SCAN, with the search for lower states, in our DFT code, 11 runs (117 to 118 atoms): 83 to 1,850 s each on 8 vCPUs (AMD EPYC, Intel Xeon).", "single points in r²SCAN, then r²SCAN+rVV10, then PBEsol, with the search for lower states, in our DFT code, 7 runs (118 atoms): 242 to 590 s each on 8 vCPUs (AMD EPYC).", "single points in HSE06, then DD-PBE0, with the search for lower states, in our DFT code, 7 runs (118 atoms): 43 to 60 s each on one H200.", "relaxations of the film with the guest taken out, in r²SCAN at the searches' cutoff, in our DFT code, 3 runs (117 atoms): 183 to 275 s each on 4 vCPUs (AMD EPYC)."]}